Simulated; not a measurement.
{"formula": "Rb3Mn2I2Br5", "space_group": "I4/mmm", "property": "magnetocrystalline anisotropy and orbital moments", "method": {"name": "r²SCAN with spin–orbit coupling, in the projected form, by second variation", "program": "dft", "known_error": "On insulators with first-row d³ or high-spin d⁵ ions in our tests, it missed the measured anisotropy by up to 0.35 meV per magnetic atom. On eight of those in the DFT code, second variation missed by up to 0.13 meV, which was half of that crystal's measured value, and gave the wrong sign for one with a tiny anisotropy. r²SCAN has no unique form for spins that can tilt. On 60 random magnets with small cells, in the DFT code but with older PAW data and coarser k-meshes, the spin–orbit part in its multicollinear form, which we trust less, differed from the projected form's by a median of 21%, and had the other sign for 6. In the projected form, second variation came within 10% of self-consistent runs for 56 of the 58 of those that had both."}, "notes": ["Spin–orbit coupling is added to the collinear state by second variation. In r²SCAN the spin moments within atomic spheres are Mn ±4.46 μB. This calculation leaves out the U, so its moments and gap differ from the ground state's. Without spin–orbit coupling, and on a rough k-mesh, the gap is about 3.3 eV.", "The anisotropy is for 0 K, and includes the dipolar energy. We haven't tested the orbital moments against measurements.", "The remaining notes are on the crystal's structure and ground state.", "In our tests on five chlorides and bromides, the gap in r²SCAN with a U was up to 1.5 eV too narrow.", "With spin–orbit coupling a gap in r²SCAN+U+rVV10 is usually too narrow, so it needn't be nearer the real one than the gap without.", "r²SCAN+U+rVV10 can choose the wrong magnetic order, or give one to a crystal that really has none."], "caution": "Some of these results are doubtful; see the notes after them.", "values": {"anisotropy_constant_MJ_per_m3": -0.15, "anisotropy_energy_meV_per_magnetic_atom": -0.19, "easy_plane_at_right_angles_to": "c", "direction_is_clear_of_the_known_error": false, "orbital_moments_μB": {"spins along c": {"Mn": 0.012, "I": 0.002}, "spins along [1 −1 0]": {"Mn": 0.018, "I": 0.002}}}, "structure": {"cell": {"a": 5.348, "c": 28.402}, "sites": [["Rb", "2a", 0, 0, 0], ["Rb", "4e", 0, 0, 0.1746], ["Mn", "4e", 0, 0, 0.4043], ["I", "4e", 0, 0, 0.3035], ["Br", "2b", 0, 0, 0.5], ["Br", "8g", 0, 0.5, 0.091]], "relaxed_in": "r²SCAN+U+rVV10 (U = 1.7 eV on Mn)", "starting_structure": "a calculated one from the Alexandria database"}, "ground_state": {"method": "r²SCAN+U+rVV10", "program": "dft", "energy_above_hull_meV_per_atom": 0, "magnetic_order": "antiferromagnetic"}, "notes_on_the_results": {"notes": ["In the calculated order, spins are opposed in all of the Mn–Mn pairs at 5.35 Å and in all at 5.44 Å. The real crystal's pattern can be another.", "The spins come out lying in the plane at right angles to c. Along c they cost 0.188 meV per magnetic atom more, so K = −0.149 MJ/m³. In our tests on insulators semilocal functionals have missed by as much as this K, so which direction is easiest is in some doubt. The order has less symmetry than the crystal, and this is for the domain whose spins are reversed by the shortest step along [1 −1 1] and kept by that along [111].", "In meV per magnetic atom, the energy along [1 −1 0] less that along c is made of −0.197 from spin–orbit coupling in second variation and +0.009 from the dipolar fields between the atoms (without a sample's shape). Half the change in each element's spin–orbit energy is Rb +0.000, Mn −0.133, I −0.148, Br +0.091. That splits what two elements cause together equally between them, and would add up to the first part if second order were exact.", "Orbital moments are means over a site's atoms, projected on orthogonalised (Löwdin) atomic orbitals, in second variation, and positive where parallel to the atom's spin.", "The dipolar part is summed over the spin density of the run without spin–orbit coupling. It leaves out each atom's field on itself, taking an atom to be all the points that lie nearest to it. With touching spheres as the atoms, it would be +0.010 meV per magnetic atom, in place of +0.009.", "In its projected form, r²SCAN sees the spin density only along the direction that is being tested, so a tilt of the spins away from that direction has no exchange field.", "The finest k-mesh has 120 points, with a smearing of 0.05 eV. The directions are compared by their free energies at that smearing. The PAW data and the cutoff, of 528 eV, are the defaults of the DFT code."]}, "run_times": {"this_property": ["r²SCAN single point (24 atoms, 15 k-points, spin-polarised): 50 s on 8 vCPUs (Intel Xeon).", "NumPy and SciPy, dipolar sum over the spin density: 37 s on 8 vCPUs (Intel Xeon).", "r²SCAN single point with force-theorem magnetic anisotropy, continued from the converged state, 2 runs (24 atoms, 15 k-points, spin-polarised): 2.0 min and 6.2 min (120-point k-mesh for the non-self-consistent bands) on 8 vCPUs (Intel Xeon).", "Together these used 77 vCPU-minutes."]}}